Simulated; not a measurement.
{"formula": "LuBiO3", "space_group": "C2/c", "property": "electric field gradients and quadrupole couplings", "method": {"name": "r²SCAN", "program": "dft", "known_error": "In our tests on 74 crystals, 83 quadrupole couplings of various elements lay typically 10% from the measured ones, and within 25% four times in five, though small ones can be far off."}, "notes": ["The gradients are for atoms at rest. Vzz is the tensor's principal value of largest size. A coupling is the size of eQVzz/h, for the isotope's tabulated quadrupole moment Q (Stone, IAEA, INDC(NDS)-0833, 2021, and for Bi arXiv:2503.19488). A site's number counts its element's sites in the structure's order. The gradients are calculated with harder PAW data than usual, which can change the gradients at elements other than Bi by about a tenth.", "Spin–orbit coupling is left out, which can move the gradients at and beside Lu and Bi. In our tests it moved some heavy elements' by next to nothing, and Bi's in Bi₂Se₃ by over half.", "The remaining notes are on the crystal's structure and ground state.", "With spin–orbit coupling a gap in r²SCAN is usually too narrow, so it needn't be nearer the real one than the gap without."], "structure": {"cell": {"a": 10.25, "b": 6.095, "c": 10.459, "beta": 108.45}, "sites": [["Lu", "4c", 0.25, 0.25, 0], ["Lu", "4e", 0, 0.2495, 0.25], ["Bi", "8f", 0.1362, 0.169, 0.6346], ["O", "8f", 0.0774, 0.1712, 0.0792], ["O", "8f", 0.1489, 0.0357, 0.8274], ["O", "8f", 0.1673, 0.4591, 0.368]], "relaxed_in": "r²SCAN", "starting_structure": "a guess, made by putting other elements into another crystal's structure, and relaxing or resizing it with learned potentials"}, "values": {"sites": {"Lu1": {"Vzz_1e21_V_per_m2": 21.1, "asymmetry": 0.12, "isotope": "175Lu", "quadrupole_coupling_size_MHz": 1782, "highest_NQR_line_MHz": 381}, "Lu2": {"Vzz_1e21_V_per_m2": -13.0, "asymmetry": 0.54, "isotope": "175Lu", "quadrupole_coupling_size_MHz": 1097, "highest_NQR_line_MHz": 228}, "Bi": {"Vzz_1e21_V_per_m2": -51.0, "asymmetry": 0.45, "Vzz_axis": "at 52° to its shortest bond (to O)", "isotope": "209Bi", "quadrupole_coupling_size_MHz": 521, "highest_NQR_line_MHz": 85.4}, "O1": {"Vzz_1e21_V_per_m2": 5.73, "asymmetry": 0.03, "isotope": "17O", "quadrupole_coupling_size_MHz": 3.55, "highest_NQR_line_MHz": 1.06}, "O2": {"Vzz_1e21_V_per_m2": 5.42, "asymmetry": 0.27, "isotope": "17O", "quadrupole_coupling_size_MHz": 3.35, "highest_NQR_line_MHz": 0.992}, "O3": {"Vzz_1e21_V_per_m2": 6.24, "asymmetry": 0.34, "isotope": "17O", "quadrupole_coupling_size_MHz": 3.86, "highest_NQR_line_MHz": 1.13}}}, "ground_state": {"method": "r²SCAN", "program": "dft", "energy_above_hull_meV_per_atom": 31, "magnetic_order": "none"}, "notes_on_the_results": {"notes": ["By Löwdin's projections, Bi's p orbital along the axis of Vzz holds 0.67 electrons, and the two across it 0.51 each on average. These counts move charge from anions to cations, so they compare only between sites with like neighbours, and to about 0.03 electron. In our tests an imbalance of under 0.2 electron followed the gradient poorly.", "The remaining notes are on the crystal's structure and ground state.", "Without spin–orbit coupling, a wide gap in r²SCAN of an oxide of Bi is typically within about 10% of the measured edge of absorption."]}, "run_times": {"this_property": ["r²SCAN single point with electric field gradients (20 atoms, 120 k-points, 800 eV cutoff): 16 s on 16 vCPUs (AMD EPYC).", "r²SCAN single point (20 atoms, 120 k-points): 13 s on 16 vCPUs (AMD EPYC).", "Together these used 7.7 vCPU-minutes."]}}